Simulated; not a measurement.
{"formula": "MgRhGa", "space_group": "I4mm", "property": "Bader charges", "method": {"name": "r²SCAN, with Bader's analysis of the density", "program": "our DFT code", "known_error": "In our tests on over 100 crystals, our DFT code's and VASP's mean charges of an element differed by 0.01 e in the median, and by about 0.3 e at most, in perchlorates, where our DFT code's match a calculation with all the electrons."}, "notes": ["A Bader charge is not an oxidation state: in a salt it's usually smaller, and in an alloy it also counts how the atoms share the space.", "Our own script averages the atoms' charges, and gives any maximum of the density on a bond between two like atoms of a non-metal or metalloid to those atoms.", "Electrons between the atoms, as in an electride, count as an atom's unless the density has a maximum there."], "caution": "The crystal's structure or ground state is in some doubt; see the notes after the results.", "structure": {"cell": {"a": 3.154, "c": 9.226}, "sites": [["Mg", "2a", 0, 0, 0], ["Rh", "2a", 0, 0, 0.3265], ["Ga", "2a", 0, 0, 0.6917]], "relaxed_in": "r²SCAN", "starting_structure": "a calculated one from the Alexandria database"}, "values": {"mean_charges_e": {"Mg": 1.59, "Rh": -1.43, "Ga": -0.16}, "mean_basin_volumes_Å3": {"Mg": 5.6, "Rh": 23.0, "Ga": 17.3}}, "ground_state": {"method": "r²SCAN", "program": "our DFT code", "energy_above_hull_meV_per_atom": 67, "magnetic_order": "ferromagnetic"}, "notes_on_the_results": {"notes": ["The remaining notes are on the crystal's structure and ground state.", "DFT often gives a metal weak moments that the real one lacks, so this one's may not be real."]}, "run_times": {"this_property": ["Our DFT code, r²SCAN single point with Bader charges (3 atoms, 4,608 k-points, spin-polarised): 60 s on 4 vCPUs (AMD EPYC)."]}}